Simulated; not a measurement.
{"title": "Electromigration barriers: the Al adatom on reconstructed AuAl(001)", "crystal": {"formula": "AuAl", "structure": "space group P2_1/m", "space group": "P2_1/m (11)"}, "face": "A bare cut that is reconstructed in two of its own cells, with periods of 6.8 and 6.3 Å, at 0° and 90° to [010]. That is the lowest such form that was found, 0.11 J/m² under the relaxed ideal cut in r²SCAN, without spin. The learned potentials PET-MAD and PET-OMat, and our earlier runs of defects on this face, proposed such forms, and DFT relaxed the likely ones. A wider reconstruction, or another cut or composition, may be lower still. It has Al and Au outermost. The face was chosen before that search, among relaxed ideal cuts. Of this plane's 7 cuts this was the lowest in r²SCAN, at the exact composition. Those cuts are all between whole layers. A face with only part of its top layer wasn't among them, and can be lower.", "method": "Plane-wave PAW DFT, in a periodic supercell at 0 K, from structures that a learned potential proposed.", "no_result": "The clean face's cell of 104 atoms has an unstable vibration in r²SCAN, of 0.7i THz, so at 0 K it would distort, and its defects' energies aren't given. That is with 0.25 eV of smearing and k-points up to 0.26 Å⁻¹ apart. A slight instability can be an error of those or of the functional, and warmth can steady a real one.", "run_times": ["r²SCAN relaxation of the crystal, and its stresses in each functional, in the DFT code (8 atoms): 270 s on 16 vCPUs (AMD EPYC).", "r²SCAN relaxation of the clean face in the DFT code (26 atoms): 20 s on 16 vCPUs (Intel Xeon).", "r²SCAN relaxation (104 atoms): 13 s on one H100.", "r²SCAN single point, with a search for lower electronic states, in the DFT code (104 atoms): 31 s on one H100.", "PBEsol single point, with a search for lower electronic states, in the DFT code (104 atoms): 17 s on one H100.", "RPBE single point, with a search for lower electronic states, in the DFT code (104 atoms): 23 s on one H100.", "r²SCAN vibrations in the DFT code (104 atoms): 91 s on one H100."]}